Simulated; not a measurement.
{"formula": "CaMg8Cu4", "space_group": "I4/mmm", "property": "electric field gradients and quadrupole couplings", "method": {"name": "r²SCAN", "program": "dft", "known_error": "In our tests on 74 crystals, 83 quadrupole couplings of various elements lay typically 10% from the measured ones, and within 25% four times in five, though small ones can be far off."}, "notes": ["The gradients are for atoms at rest. Vzz is the tensor's principal value of largest size. A coupling is the size of eQVzz/h, for the isotope's tabulated quadrupole moment Q (Stone, IAEA, INDC(NDS)-0833, 2021). A site's number counts its element's sites in the structure's order."], "caution": "Some of these results are doubtful; see the notes after them.", "structure": {"cell": {"a": 9.516, "c": 5.387}, "sites": [["Ca", "2a", 0, 0, 0], ["Mg", "8i", 0.3416, 0, 0], ["Mg", "8j", 0.2808, 0.5, 0], ["Cu", "8f", 0.25, 0.25, 0.25]], "relaxed_in": "r²SCAN", "starting_structure": "a calculated one from the Alexandria database"}, "values": {"sites": {"Ca": {"Vzz_1e21_V_per_m2": -0.22, "asymmetry": 0.0, "isotope": "43Ca", "quadrupole_coupling_size_MHz": 0.221, "highest_NQR_line_MHz": 0.047}, "Mg1": {"Vzz_1e21_V_per_m2": 0.97, "asymmetry": 0.91, "isotope": "25Mg", "quadrupole_coupling_size_MHz": 4.69, "highest_NQR_line_MHz": 1.26}, "Mg2": {"Vzz_1e21_V_per_m2": -1.34, "asymmetry": 0.67, "isotope": "25Mg", "quadrupole_coupling_size_MHz": 6.43, "highest_NQR_line_MHz": 1.8}, "Cu": {"Vzz_1e21_V_per_m2": -2.07, "asymmetry": 0.49, "Vzz_axis": "towards a neighbouring Cu", "isotope": "63Cu", "quadrupole_coupling_size_MHz": 11.0, "highest_NQR_line_MHz": 5.74}}}, "ground_state": {"method": "r²SCAN", "program": "dft", "energy_above_hull_meV_per_atom": 44, "magnetic_order": "none"}, "notes_on_the_results": {"notes": ["At Cu, a coarser mesh of k-points changes the gradient by 5%.", "By Löwdin's projections, Cu's d orbitals hold 9.84 electrons, and dxy + dx²−y² − (dxz + dyz)/2 − dz² is +0.01, with z along the axis of Vzz. These counts move charge from anions to cations, so they compare only between sites with like neighbours, and to about 0.03 electron. A positive imbalance makes Vzz more positive, but uneven p orbitals, which aren't counted, often outweigh it.", "At Ca, Mg1 and Mg2, a coarser mesh of k-points may change the gradient by up to a quarter, or by 0.04 × 10²¹ V/m² where it is small.", "Where the asymmetry is near 1, Vzz's sign and axis say little."]}, "run_times": {"this_property": ["r²SCAN single point with electric field gradients (13 atoms, 768 k-points): 12 s on 16 vCPUs (AMD EPYC).", "r²SCAN single point with electric field gradients (13 atoms, 360 k-points): 18 s on 4 vCPUs (AMD EPYC).", "r²SCAN single point (13 atoms, 360 k-points): 30 s on 4 vCPUs (AMD EPYC).", "Together these used 6.4 vCPU-minutes."]}}